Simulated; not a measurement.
{"formula": "Cu2MgSiS4", "space_group": "Pmn2_1", "property": "relaxed structure and ground state", "method": {"name": "PBEsol", "program": "dft", "in_general": "The crystal is relaxed with density functional theory in a plane-wave PAW code, using PBEsol, a GGA functional, with spin. DFT starts from a learned potential's guess (PET-MAD or PET-OMat) where that lies near the starting structure, and from the starting structure too where the guess goes far. A few collinear magnetic orders are tried wherever a moment survives, and the relaxation keeps the starting symmetry unless such an order lowers it. All this is at 0 K, for perfectly ordered crystals, without zero-point energy, spin–orbit coupling, a Hubbard U or long-range dispersion forces."}, "values": {"volume_Å3_per_atom": 18.29, "density_g_per_cm3": 3.49, "formation_energy_eV_per_atom": -0.742, "band_gap_eV": 1.73, "least_direct_gap_eV": 1.73, "magnetic_order": "none"}, "structure": {"cell": {"a": 7.518, "b": 6.347, "c": 6.131}, "sites": [["Cu", "4b", 0.2479, 0.1777, 0], ["Mg", "2a", 0, 0.3438, 0.49], ["Si", "2a", 0, 0.6787, 0.992], ["S", "2a", 0, 0.3549, 0.8915], ["S", "2a", 0, 0.6993, 0.3418], ["S", "4b", 0.2289, 0.8409, 0.8672]], "relaxed_in": "PBEsol", "starting_structure": "a measured one from the Crystallography Open Database", "before_relaxation": {"space_group": "Pmn2_1", "cell": {"a": 7.563, "b": 6.448, "c": 6.179}, "sites": [["Cu", "4b", 0.2474, 0.1775, 0], ["Mg", "2a", 0, 0.3456, 0.4927], ["Si", "2a", 0, 0.6773, 0.9934], ["S", "2a", 0, 0.3632, 0.8857], ["S", "2a", 0, 0.6917, 0.3361], ["S", "4b", 0.2286, 0.8357, 0.8725]]}}, "measured": ["Measured at an unlisted temperature: a = 7.563 Å, b = 6.448 Å and c = 6.179 Å (Liu et al., Journal of Solid State Chemistry, 2013; COD 1562593). The relaxed volume is 2.9% smaller. In the measured cell, the relaxed fractional coordinates put every atom within 0.07 Å of its measured place."], "notes_on_the_results": {"notes": ["Relaxed Cu₂MgSiS₄: space group Pmn2_1, 16 atoms in the primitive cell, 18.29 Å³ per atom, 3.49 g/cm³", "Neighbours: Cu has 4 S at 2.26 to 2.29 Å [CuS₄ tetrahedron, angles 103 to 113°]. Mg has 4 S (1 at 2.43, 1 at 2.46 and 2 at 2.47 Å) [MgS₄ tetrahedron]. Si has 4 S at 2.15 Å [SiS₄ tetrahedron]. S1 has 1 Si at 2.15 Å, 2 Cu at 2.28 Å and 1 Mg at 2.46 Å. S2 has 1 Si at 2.15 Å, 2 Cu at 2.27 Å and 1 Mg at 2.43 Å. S3 has 1 Si at 2.15 Å, 2 Cu at 2.26 and 2.29 Å and 1 Mg at 2.47 Å. The shortest Cu–Mg distance is 3.58 Å, Cu–Si 3.68 Å, Mg–Si 3.72 Å and Cu–Cu 3.73 Å.", "Formation energy: −0.742 eV per atom, from fcc Cu (space group Fm-3m), hcp Mg (space group P6_3/mmc), Si (space group Fd-3m) and orthorhombic S₈ (space group Fddd).", "Magnetism: no moments survive from a start with parallel spins.", "Band gap (PBEsol): 1.73 eV, direct, at Γ."]}, "run_times": {"this_calculation": ["PBEsol single point, 2 runs (16 atoms): 16 s (150 k-points) and 30 s (36 k-points, spin-polarised) on 4 vCPUs.", "PBEsol relaxation (16 atoms, 36 k-points, 5 steps): 14 s on 4 vCPUs (AMD EPYC).", "PBEsol single point with band energies, 2 runs (16 atoms, 36 k-points): 7 s (bands at 4 k-points) and 18 s (bands at 72 k-points) on 4 vCPUs (AMD EPYC).", "Together these used 5.7 vCPU-minutes."]}}